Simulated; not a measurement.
{"formula": "Sr6YRh(BO3)6", "space_group": "R-3", "property": "phonon spectrum", "method": {"name": "harmonic phonons by finite displacements in r²SCAN", "program": "The DFT code for the forces and phonopy 4.13 for the interpolation, with our own scripts for the force constants and sums", "known_error": "In our tests of r²SCAN on insulators without moments, the highest optical frequency at Γ, without any longitudinal shift, was typically 1.3% from the measured one (91 crystals) and the entropy at 298 K 1.2% (62), with nine in ten within about 6 and 4%, but one soft polar mode was 30% too low."}, "notes": ["The force constants are from frozen waves at 4 distinct wavevectors, on a superlattice that is at least 15 Å across.", "The LO–TO splitting is from Born charges and ε∞ found by perturbation theory with r²SCAN.", "The optical frequencies at Γ are without the shift of the longitudinal modes.", "The sums over the modes are given whether or not the crystal survives to each temperature, and leave out anharmonicity and thermal expansion.", "An instability between the calculated wavevectors could be missed, as could a weak one to a uniform strain.", "The Debye temperature is that of a Debye spectrum with the same mean frequency, and can lie far from the usual one, which rests on the sound waves.", "The dispersion's lines are in the reciprocal axes of the conventional cell, and run from Γ up to the wave that doubles the primitive cell. A point with * is interpolated, which is least sure for the lowest branches, and can make a real mode imaginary. At ζ = 0 the longitudinal modes have their shift for that direction. Only the lowest and the highest modes are listed, and … stands for the rest.", "Wavevectors q are in the reciprocal axes of the conventional cell. After ≡ comes the shortest equivalent one.", "The remaining notes are on the crystal's structure and ground state.", "In our tests on compounds of Rh, Ir, Pd, Pt or Au with oxygen or a halogen, the gap in r²SCAN was typically 30 to 50% narrower than HSE06's, which may itself be too wide."], "structure": {"cell": {"a": 12.231, "c": 9.116}, "sites": [["Sr", "18f", 0.0427, 0.4708, 0.3034], ["Y", "3a", 0, 0, 0], ["Rh", "3b", 0, 0, 0.5], ["B", "18f", 0.0562, 0.1928, 0.2408], ["O", "18f", 0.0071, 0.2631, 0.1873], ["O", "18f", 0.0322, 0.8726, 0.1534], ["O", "18f", 0.0419, 0.1631, 0.3895]], "relaxed_in": "r²SCAN", "starting_structure": "a calculated one from the Materials Cloud three-dimensional crystals database, as copied in the data set Massive Atomic Diversity"}, "values": {"has_imaginary_modes": false, "highest_frequency_cm-1": 1349, "optical_frequencies_at_gamma_cm-1": [98, 99, 99, 101, 101, 102, 108, 123, 125, 125, 133, 133, 143, 145, 145, 155, 159, 163, 170, 170, 181, 181, 195, 195, 197, 197, 209, 210, 220, 220, 224, 224, 237, 237, 243, 243, 253, 253, 271, 276, 276, 289, 289, 297, 304, 327, 327, 328, 333, 333, 343, 346, 346, 368, 392, 392, 426, 584, 584, 592, 593, 593, 593, 609, 612, 616, 616, 630, 630, 742, 742, 747, 756, 756, 762, 930, 933, 933, 933, 933, 936, 1188, 1213, 1213, 1214, 1214, 1293, 1293, 1297, 1303, 1303, 1308, 1317], "highest_longitudinal_frequency_at_gamma_cm-1": 1349, "frequencies_at_zone_boundary_cm-1": {"q = (1/2, 0, 1/2)": [65, 73, 73, 81, 96, 96, 98, 105, 105, 118, 119, 122, 124, 133, 136, 138, 143, 145, 147, 153, 160, 167, 171, 173, 173, 187, 191, 200, 200, 210, 210, 216, 223, 223, 234, 235, 241, 246, 246, 250, 261, 270, 280, 281, 289, 292, 303, 304, 327, 332, 336, 339, 342, 346, 353, 353, 386, 386, 395, 428, 580, 584, 588, 591, 595, 602, 611, 613, 616, 621, 625, 630, 742, 744, 752, 757, 759, 761, 930, 930, 932, 934, 935, 936, 1194, 1204, 1218, 1228, 1246, 1273, 1287, 1303, 1306, 1316, 1333, 1339], "q = (0, 1/2, 1) ≡ (1/2, 1/2, 0)": [69, 78, 82, 85, 87, 93, 97, 99, 112, 112, 119, 123, 125, 131, 137, 142, 143, 145, 149, 156, 160, 162, 172, 175, 176, 178, 181, 193, 205, 206, 215, 216, 224, 224, 226, 236, 240, 250, 258, 266, 266, 268, 273, 284, 286, 295, 298, 302, 322, 331, 331, 340, 346, 348, 355, 359, 363, 389, 404, 427, 579, 585, 591, 594, 596, 599, 611, 617, 617, 619, 620, 628, 741, 744, 751, 758, 760, 763, 931, 931, 933, 934, 934, 936, 1191, 1199, 1209, 1216, 1221, 1281, 1291, 1295, 1313, 1330, 1334, 1336], "q = (0, 0, 3/2) ≡ (0, 1, 1/2)": [75, 75, 82, 82, 82, 97, 104, 104, 109, 109, 110, 114, 129, 129, 134, 134, 152, 157, 157, 158, 158, 158, 160, 175, 182, 190, 190, 191, 191, 198, 210, 225, 225, 228, 228, 238, 240, 240, 254, 256, 256, 279, 279, 287, 287, 288, 299, 313, 331, 335, 335, 344, 344, 349, 349, 357, 360, 389, 389, 433, 581, 581, 593, 594, 594, 604, 614, 614, 617, 619, 624, 624, 742, 742, 748, 761, 761, 763, 929, 929, 932, 933, 938, 938, 1198, 1198, 1214, 1222, 1222, 1262, 1293, 1293, 1321, 1329, 1335, 1335]}, "dispersion_cm-1": {"(ζ, 0, 0)": {"ζ = 0": [0, 0, 0, 98, 99, 101, 101, 102, 103, 108, 123, 125, 125, 133, 133, 143, 145, 152, 155, "…", 1297, 1303, 1303, 1308, 1317, 1349], "ζ = 3/4*": [68, 74, 87, 88, 92, 94, 99, 104, 105, 109, 112, 120, 124, 130, 136, "…", 1292, 1317, 1327, 1331, 1338], "ζ = 3/2": [69, 78, 82, 85, 87, 93, 97, 99, 112, 112, 119, 123, 125, 131, 137, "…", 1295, 1313, 1330, 1334, 1336]}, "(ζ, ζ, 0)": {"ζ = 0": [0, 0, 0, 98, 99, 101, 101, 102, 103, 108, 123, 125, 125, 133, 133, 143, 145, 152, 155, "…", 1297, 1303, 1303, 1308, 1317, 1349], "ζ = 1/3*": [52, 57, 86, 91, 94, 95, 96, 104, 108, 113, 115, 121, 124, 128, 130, "…", 1297, 1312, 1326, 1326, 1342], "ζ = 1/2": [69, 78, 82, 85, 87, 93, 97, 99, 112, 112, 119, 123, 125, 131, 137, "…", 1295, 1313, 1330, 1334, 1336]}, "(0, 0, ζ)": {"ζ = 0": [0, 0, 0, 98, 99, 99, 101, 101, 102, 108, 125, 125, 132, 133, 133, 143, 145, 145, 155, 160, 170, 170, 171, "…", 1297, 1303, 1303, 1308, 1311, 1331], "ζ = 3/4*": [79, 79, 89, 89, 90, 92, 92, 93, 98, 112, 112, 123, 132, 132, 142, 147, 148, 148, 155, 159, 159, 162, "…", 1288, 1288, 1293, 1316, 1325, 1325, 1339], "ζ = 3/2": [75, 75, 82, 82, 82, 97, 104, 104, 109, 109, 110, 114, 129, 129, 134, 134, 152, 157, 157, 158, 158, 158, 160, 175, "…", 1262, 1293, 1293, 1321, 1329, 1335, 1335]}}, "density_of_states": {"bin_width_cm-1": 100, "percent_of_modes": [7, 22, 19, 13, 1, 6, 7, 6, 0, 6, 0, 1, 7, 4]}, "mean_frequency_cm-1": 475, "mean_frequency_by_element_cm-1": {"Sr": 137, "Y": 184, "Rh": 249, "B": 897, "O": 476}, "debye_temperature_of_the_mean_frequency_K": 912, "widest_gap_cm-1": 250, "branch_groups": [{"branches": 59, "range_cm-1": [0, 415], "kinetic_energy_percent": {"O": 54, "Sr": 30}}, {"branches": 1, "range_cm-1": [426, 433], "kinetic_energy_percent": {"O": 88, "B": 11}}, {"branches": 12, "range_cm-1": [579, 632], "kinetic_energy_percent": {"O": 90}}, {"branches": 6, "range_cm-1": [741, 763], "kinetic_energy_percent": {"B": 77, "O": 23}}, {"branches": 6, "range_cm-1": [929, 938], "kinetic_energy_percent": {"O": 99}}, {"branches": 12, "range_cm-1": [1188, 1349], "kinetic_energy_percent": {"B": 73, "O": 27}}], "zero_point_energy_meV_per_atom": 88.4, "vibrational_free_energy_meV_per_atom": {"50 K": 88, "100 K": 87, "200 K": 78, "298 K": 62, "600 K": -19, "1000 K": -177}, "vibrational_entropy_J_per_K_mol_atoms": {"50 K": 1.2, "100 K": 4.9, "200 K": 12.3, "298 K": 18.4, "600 K": 32.0, "1000 K": 43.5}, "isochoric_heat_capacity_J_per_K_mol_atoms": {"50 K": 3.0, "100 K": 7.9, "200 K": 13.6, "298 K": 16.9, "600 K": 21.6, "1000 K": 23.5}, "isochoric_specific_heat_at_298_K_J_per_g_K": 0.504, "mean_on_site_force_constant_N_per_m": {"Sr": 116, "Y": 236, "Rh": 496, "B": 615, "O": 307}, "rms_displacement_along_one_axis_at_298_K_Å": {"Sr": 0.084, "Y": 0.074, "Rh": 0.062, "B": 0.076, "O": 0.091}, "rms_displacement_along_one_axis_at_0_K_Å": {"Sr": 0.04, "Y": 0.037, "Rh": 0.031, "B": 0.052, "O": 0.058}, "rms_displacement_by_axis_at_298_K_Å": {"Sr": {"c": 0.08, "perpendicular to c": 0.086}, "Y": {"c": 0.069, "perpendicular to c": 0.076}, "Rh": {"c": 0.055, "perpendicular to c": 0.065}, "B": {"c": 0.073, "perpendicular to c": 0.078}, "O": {"c": 0.084, "perpendicular to c": 0.095}}}, "ground_state": {"method": "r²SCAN", "program": "dft", "energy_above_hull_meV_per_atom": 0, "magnetic_order": "none"}, "notes_on_the_results": {"notes": ["The zone's boundary is listed only where a wave doubles the cell. The softest mode there has 62% of its kinetic energy on Sr, 21% on O and 14% on Rh."]}, "run_times": {"this_property": ["r²SCAN single point, 150 runs: from 12 s (32 atoms, 4×4×4 k-mesh) to 61 s (64 atoms, 32 k-points) on 16 vCPUs, summing to 94 min.", "r²SCAN DFPT permittivity and Born charges with their ground state (32 atoms, 54 k-points, further k-points of its own for the field's response): 22 s on 16 vCPUs (AMD EPYC).", "phonopy, phonon spectrum and thermal properties from given force constants (32 atoms): 15 s on 4 vCPUs (Intel Xeon).", "phonopy, phonon density of states from given force constants (32 atoms): 3 s on 4 vCPUs (Intel Xeon).", "phonopy, phonon dispersion from given force constants (32 atoms): 2 s on 4 vCPUs (Intel Xeon).", "Together these used 25 vCPU-hours."]}}